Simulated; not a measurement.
{"series": "Reduction of M(IV) with only water's ligands, at a net charge of 0, to M(II), with a proton for each electron", "what_changes": "the element M", "about": "These values are gathered from the members' own records, and the series may have further members that aren't given here. A pair of members is compared in the methods that have both. The methods disagree on it if two put it in opposite orders, each by more than any stated margin, and it's otherwise too close to tell if one is within that margin. Signs are counted likewise. A percentage is null where the mean size is within the margin. Agreement between methods doesn't show that they're right.", "quantities": [{"quantity": "standard potential against the hydrogen electrode, in V, with 12 outer waters", "methods_and_checks": ["Single points in def2-TZVPD and SMD water, with any CCSD(T) in a local approximation (DLPNO) and near its basis limit, on B3LYP-D4's structures and vibrations of the lowest forms that a learned potential proposed, at 25 °C. Any CCSD(T) has ωB97M-V's outer waters. All methods share their arrangements, which scatter by about 6 kJ/mol a solute, so small differences between members may be chance. Against 76 potentials that were measured, or follow from measured constants, ωB97M-V's values with 12 outer waters were 0.20 V off on average (34% of their mean size), with a mean error of +0.12. The other methods' average misses were: PBE0-D3(BJ) 0.19, r²SCAN-D4 0.31, CCSD(T) 0.08 (on 12). Between like-charged cases that differ only in the ion or the ligand, the 104 changes were off by 35% of their measured mean size, and 96% of the 83 of 0.2 V or more had the right sign. Within one oxidation state, the 46 changes were off by 14% of their measured mean size, and 100% of the 35 of 0.2 V or more had the right sign. The check of ωB97M-V, whose marks were 0.3 V, 50% and 85%, was passed."], "members": [{"member": "Ge", "note": "[Ge(OH)₄] + 2 H⁺ + 2 e⁻ ⇌ [Ge(OH)₂(H₂O)] + H₂O.", "ωB97M-V": -0.3, "PBE0-D3(BJ)": -0.29, "r²SCAN-D4": -0.36, "CCSD(T)": -0.29}, {"member": "Pd", "note": "[Pd(OH)₄(H₂O)₂] + 2 H⁺ + 2 e⁻ ⇌ [Pd(OH)₂(H₂O)₂] + 2 H₂O.", "ωB97M-V": 1.59, "PBE0-D3(BJ)": 1.53, "r²SCAN-D4": 1.08, "CCSD(T)": 1.52}, {"member": "Sn", "note": "[Sn(OH)₄(H₂O)₂] + 2 H⁺ + 2 e⁻ ⇌ [Sn(OH)₂(H₂O)] + 3 H₂O.", "ωB97M-V": 0.05, "PBE0-D3(BJ)": 0.19, "r²SCAN-D4": 0.0, "CCSD(T)": 0.04}, {"member": "Pt", "note": "[Pt(OH)₄(H₂O)₂] + 2 H⁺ + 2 e⁻ ⇌ [Pt(OH)₂(H₂O)₂] + 2 H₂O.", "ωB97M-V": 0.93, "PBE0-D3(BJ)": 0.92, "r²SCAN-D4": 0.64, "CCSD(T)": 0.91}], "agreement": {"margin": 0.05, "all methods": {"on_each_member's_sign": {"agree": 3, "disagree": 0, "too_close_to_tell": 1}, "on_each_pair's_order": {"agree": 6, "disagree": 0}}, "PBE0-D3(BJ) against ωB97M-V": {"on_each_member's_sign": {"agree": 3, "disagree": 0, "too_close_to_tell": 1}, "on_each_pair's_order": {"agree": 6, "disagree": 0}, "mean_difference": 0.02, "mean_absolute_difference_as_percent_of_the_mean_size": 7.7, "mean_absolute_difference_in_changes_between_members_as_percent_of_their_mean_size": 9.5}, "r²SCAN-D4 against ωB97M-V": {"on_each_member's_sign": {"agree": 3, "disagree": 0, "too_close_to_tell": 1}, "on_each_pair's_order": {"agree": 6, "disagree": 0}, "mean_difference": -0.228, "mean_absolute_difference_as_percent_of_the_mean_size": 31.7, "mean_absolute_difference_in_changes_between_members_as_percent_of_their_mean_size": 24.6}, "CCSD(T) against ωB97M-V": {"on_each_member's_sign": {"agree": 3, "disagree": 0, "too_close_to_tell": 1}, "on_each_pair's_order": {"agree": 6, "disagree": 0}, "mean_difference": -0.0225, "mean_absolute_difference_as_percent_of_the_mean_size": 3.8, "mean_absolute_difference_in_changes_between_members_as_percent_of_their_mean_size": 3.8}}}, {"quantity": "standard potential against the hydrogen electrode, in V, with no outer waters", "methods_and_checks": ["Single points in def2-TZVPD and SMD water, with any CCSD(T) in a local approximation (DLPNO) and near its basis limit, on B3LYP-D4's structures and vibrations of the lowest forms that a learned potential proposed, at 25 °C. Each species' form was chosen by ωB97M-V, allowing for outer waters, and so needn't be its lowest without them, or in another method. Against 76 potentials that were measured, or follow from measured constants, ωB97M-V's values with no outer waters were 0.47 V off on average (83% of their mean size), with a mean error of +0.43. The other methods' average misses were: PBE0-D3(BJ) 0.36, r²SCAN-D4 0.27, LC-ωPBE-D3(BJ) 0.44, CCSD(T) 0.29 (on 12). Between like-charged cases that differ only in the ion or the ligand, the 104 changes were off by 29% of their measured mean size, and 99% of the 83 of 0.2 V or more had the right sign. Within one oxidation state, the 46 changes were off by 18% of their measured mean size, and 100% of the 35 of 0.2 V or more had the right sign. The check of ωB97M-V, whose marks were 0.3 V, 50% and 85%, was missed."], "members": [{"member": "Ge", "note": "[Ge(OH)₄] + 2 H⁺ + 2 e⁻ ⇌ [Ge(OH)₂(H₂O)] + H₂O.", "ωB97M-V": -0.28, "PBE0-D3(BJ)": -0.3, "r²SCAN-D4": -0.38, "LC-ωPBE-D3(BJ)": -0.41, "CCSD(T)": -0.27}, {"member": "Pd", "note": "[Pd(OH)₄(H₂O)₂] + 2 H⁺ + 2 e⁻ ⇌ [Pd(OH)₂(H₂O)₂] + 2 H₂O.", "ωB97M-V": 1.66, "PBE0-D3(BJ)": 1.55, "r²SCAN-D4": 1.12, "LC-ωPBE-D3(BJ)": 1.71, "CCSD(T)": 1.58}, {"member": "Sn", "note": "[Sn(OH)₄(H₂O)₂] + 2 H⁺ + 2 e⁻ ⇌ [Sn(OH)₂(H₂O)] + 3 H₂O.", "ωB97M-V": 0.31, "PBE0-D3(BJ)": 0.38, "r²SCAN-D4": 0.21, "LC-ωPBE-D3(BJ)": 0.24, "CCSD(T)": 0.3}, {"member": "Pt", "note": "[Pt(OH)₄(H₂O)₂] + 2 H⁺ + 2 e⁻ ⇌ [Pt(OH)₂(H₂O)₂] + 2 H₂O.", "ωB97M-V": 1.05, "PBE0-D3(BJ)": 1.01, "r²SCAN-D4": 0.75, "LC-ωPBE-D3(BJ)": 1.03, "CCSD(T)": 1.04}], "agreement": {"margin": 0.05, "all methods": {"on_each_member's_sign": {"agree": 4, "disagree": 0}, "on_each_pair's_order": {"agree": 6, "disagree": 0}}, "PBE0-D3(BJ) against ωB97M-V": {"on_each_member's_sign": {"agree": 4, "disagree": 0}, "on_each_pair's_order": {"agree": 6, "disagree": 0}, "mean_difference": -0.025, "mean_absolute_difference_as_percent_of_the_mean_size": 7.3, "mean_absolute_difference_in_changes_between_members_as_percent_of_their_mean_size": 8.5}, "r²SCAN-D4 against ωB97M-V": {"on_each_member's_sign": {"agree": 4, "disagree": 0}, "on_each_pair's_order": {"agree": 6, "disagree": 0}, "mean_difference": -0.26, "mean_absolute_difference_as_percent_of_the_mean_size": 31.5, "mean_absolute_difference_in_changes_between_members_as_percent_of_their_mean_size": 23.2}, "LC-ωPBE-D3(BJ) against ωB97M-V": {"on_each_member's_sign": {"agree": 4, "disagree": 0}, "on_each_pair's_order": {"agree": 6, "disagree": 0}, "mean_difference": -0.0425, "mean_absolute_difference_as_percent_of_the_mean_size": 8.2, "mean_absolute_difference_in_changes_between_members_as_percent_of_their_mean_size": 9.0}, "CCSD(T) against ωB97M-V": {"on_each_member's_sign": {"agree": 4, "disagree": 0}, "on_each_pair's_order": {"agree": 6, "disagree": 0}, "mean_difference": -0.0225, "mean_absolute_difference_as_percent_of_the_mean_size": 3.3, "mean_absolute_difference_in_changes_between_members_as_percent_of_their_mean_size": 4.1}}}]}